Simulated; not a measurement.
{"formula": "Ga3Sn4", "space_group": "C2/m", "property": "plasma frequency and Fermi velocity", "method": {"name": "r²SCAN", "program": "The DFT code and BoltzTraP2 26.3.1", "known_error": "In our tests on 28 metals, its plasma frequencies missed the measured ones by 13% in the median and were mostly too high, most of all in the magnets Fe and FeSn, at 1.7 and 2.6 times the measured."}, "notes": ["The remaining notes are on the crystal's structure and ground state.", "r²SCAN puts grey tin, the reference for Sn, about 0.1 eV per atom too far below white tin, the metal (against the real difference in Mehl et al., arXiv:2010.07168). So a metal's formation energy can be about 0.1 eV too high for each Sn atom, as our fit to measured intermetallics also finds, with a wide scatter. That changes its energy above the hull only where elemental Sn is a competing phase."], "caution": "Some of these results are doubtful; see the notes after them.", "structure": {"cell": {"a": 7.113, "b": 4.105, "c": 11.816, "beta": 101.84}, "sites": [["Ga", "2a", 0, 0, 0], ["Ga", "4i", 0.1495, 0, 0.4481], ["Sn", "4i", 0.2878, 0, 0.8628], ["Sn", "4i", 0.436, 0, 0.307]], "relaxed_in": "r²SCAN", "starting_structure": "a calculated one from the Alexandria database"}, "values": {"plasma_frequency_eV": null, "rms_fermi_velocity_1e5_m_per_s": null, "resistivity_times_mean_free_path_1e-16_ohm_m2": null}, "ground_state": {"method": "r²SCAN", "program": "dft", "energy_above_hull_meV_per_atom": 147, "magnetic_order": "none"}, "notes_on_the_results": {"notes": ["The sums over the Fermi surface are at 300 K, without spin–orbit coupling. The plasma frequency is Drude's, unscreened. All electrons are taken to have one mean free path λ, which isn't calculated. Correlations that make electrons heavier are left out. The figures below failed a check, so they are only a guide, and aren't given as values.", "The plasma frequency is 9.00 eV at 4° from the normal to the ab plane and 9.19 across that direction, with a root mean square of 9.13. The root-mean-square velocity is 12.8 × 10⁵ m/s. On their own k-mesh, these sums have 0.47 states per eV and atom at the Fermi level.", "The resistivity times λ is 7.77 × 10⁻¹⁶ Ω m² at 2° from a, 7.78 along b and 8.40 at 2° from the normal to the ab plane, with a harmonic mean of 7.97.", "These figures fail our check of the slopes at some points, where the interpolated ones are about 6% too shallow.", "The remaining notes are on the crystal's structure and ground state.", "The crystal's structure is within 0.1 Å of space group R-3m."]}, "run_times": {"this_property": ["r²SCAN single point with band energies, 21 runs (7 atoms, 300 k-points): from 12 s (bands at 345 k-points) to 69 s (bands at 2,382 k-points) on 16 vCPUs, summing to 11 min.", "BoltzTraP2, band interpolation and Boltzmann transport, 4 runs (7 atoms, 9 bands): from 14 s (138 irreducible k-points) to 47 s (2,720 irreducible k-points) on 4 vCPUs (Intel Xeon), summing to 92 s.", "BoltzTraP2, band interpolation and Boltzmann transport, 2 runs (7 atoms, 9 bands): 2.8 min (7,946 irreducible k-points) and 22 min (16,674 irreducible k-points) on 32 vCPUs.", "Together these used 16 vCPU-hours."]}}